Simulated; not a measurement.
{"material": "amorphous Si₁₈S₅₁Se₃₁", "family": "infrared chalcogenide glasses", "design": {"base": "S", "second": "Si", "second_percent": 18, "third": "Se", "third_percent": 31, "fourth": null, "fourth_percent": 0}, "nominal_atomic_percent": {"S": 51.0, "Se": 31.0, "Si": 18.0}, "method": "One cell of this glass, which learned potentials quenched from the melt and DFT then relaxed. One cell's values scatter about the glass's. The melts were cooled under a load, which was chosen to bring six trial glasses near their measured densities. So fast a quench leaves more disorder than a real glass has, and the composition may really crystallise or unmix. VASP then calculated the cells in r²SCAN+rVV10 at one k-point, without spin. A cell counts as relaxed if no force is over 0.15 eV/Å. A learned potential proposes how the ions follow a strain or a field, and directions in which it slides are pinned. That can leave one cell's modulus a fifth too high. The moduli are Voigt's averages, an upper bound. Neighbours are counted within 0.4 Å of the sum of their covalent radii but not across four-membered rings, and their means are over the atoms. The mean bond length averages each kind of bond's median. The formation energy is from the elements' crystals and molecules, whose runs had their own cutoff and k-meshes, with no correction. The electrons' responses are plain r²SCAN's. The spectrum is of independent electrons on a finer mesh, with the empty bands raised by HSE06's shift. Tauc's line is fitted where α is 100,000 to 400,000 per cm. The index is at 1550 nm, from that spectrum alone. The index leaves out the defects' absorption, below the Tauc gap or under 0.25 eV in r²SCAN. A nearly gapless cell's index can be a fifth from the others'.", "check_against_measurements": {"summary": "Against measurements on chalcogenide films and glasses, this method's mean error, and its root-mean-square error in a change, were: density 3% low and 4% (32 cases, and 1 with no value); Young's modulus 14% low and 20% (32 cases); index 7% high and 11% (18 cases); dielectric constant κ 4% high and 24% (8 cases, and 2 with no value); Tauc gap 22% low and 29% (27 cases). Over amorphous materials of all sorts, they were 1% high and 2% for 50 bond lengths, and 1% high and 13% for 53 coordination numbers. Between like materials the Tauc gap did no better than predicting no change. There were too few cases to judge dielectric constant κ. No formation energy or thermal conductivity was compared.", "properties": {"density": {"bar": "met", "least_change_taken_as_resolved": "10%"}, "Young's modulus": {"bar": "missed, with an error in a change of 20%, against a bar of 13% and 44% for predicting no change", "least_change_taken_as_resolved": "22%"}, "refractive index": {"bar": "missed, with an error in a change of 11%, against a bar of 3.5% and 22% for predicting no change", "least_change_taken_as_resolved": "13%"}, "mean bond length": {"bar": "missed, with an error in a change of 2.7% among films, against a bar of 2% and 22% for predicting no change", "least_change_taken_as_resolved": "4%"}, "mean coordination number": {"bar": "missed, with an error in a change of 13% (15% among films), against a bar of 10% and 69% for predicting no change", "least_change_taken_as_resolved": "17%"}}, "failed": {"Tauc gap, between like materials": "an error in a change of 29%, against a bar of 9% and 24% for predicting no change"}}, "atoms_in_the_cell": {"S": 51, "Se": 31, "Si": 18}, "density_g_per_cm3": 2.633, "youngs_modulus_gpa": 11.123, "mean_coordination": 2.36, "mean_bond_length_angstrom": 2.188, "formation_energy_ev_per_atom": -0.258, "bulk_modulus_gpa": 7.59, "shear_modulus_gpa": 4.429, "failures": [], "structure_from_the_learned_potential": {"cubic_cell_side_angstrom": 14.276, "positions_angstrom": {"S": [[3.448, 0.696, 7.107], [11.095, 7.009, 7.03], [13.236, 11.425, 7.049], [0.233, 0.979, 7.155], [4.943, 9.755, 10.11], [7.734, 3.489, 8.6], [2.357, 1.813, 4.228], [11.609, 3.51, 2.667], [0.392, 5.736, 7.238], [13.262, 11.488, 3.079], [7.378, 8.711, 12.815], [12.698, 13.56, 9.458], [2.95, 5.214, 1.447], [2.693, 5.296, 4.675], [6.31, 0.317, 9.094], [8.143, 1.751, 11.653], [13.27, 13.868, 0.398], [4.263, 2.284, 1.382], [9.781, 6.246, 1.674], [8.097, 13.391, 0.112], [3.996, 10.532, 3.656], [7.343, 7.684, 3.093], [11.428, 10.308, 9.995], [9.509, 0.452, 8.53], [8.288, 5.381, 0.705], [6.612, 9.461, 5.904], [4.499, 11.744, 6.785], [7.694, 11.461, 8.603], [2.264, 7.912, 11.917], [10.566, 13.764, 2.556], [13.667, 0.534, 3.75], [4.451, 6.66, 9.451], [10.787, 2.657, 13.666], [10.033, 8.211, 0.994], [4.44, 1.933, 12.039], [12.615, 13.594, 11.525], [10.614, 13.695, 12.005], [5.288, 5.084, 10.476], [7.163, 9.991, 0.137], [13.21, 7.298, 10.034], [3.53, 4.841, 13.734], [13.419, 4.926, 12.666], [0.682, 1.904, 2.956], [10.437, 2.664, 4.115], [10.672, 7.155, 5.041], [3.605, 10.689, 13.243], [2.086, 2.994, 9.575], [10.897, 11.265, 0.458], [0.505, 12.535, 14.265], [1.718, 12.685, 5.085], [4.128, 8.813, 2.465]], "Se": [[5.498, 3.147, 5.36], [1.91, 14.019, 10.305], [1.382, 4.111, 5.947], [12.785, 8.634, 13.07], [4.802, 12.324, 12.309], [11.548, 2.617, 10.403], [6.387, 6.366, 1.659], [1.286, 6.609, 1.554], [0.503, 10.605, 10.341], [2.328, 6.798, 9.929], [5.067, 0.235, 1.694], [7.553, 13.267, 5.783], [1.971, 12.977, 1.616], [5.516, 7.515, 12.812], [8.366, 11.012, 3.068], [1.288, 2.007, 13.224], [4.123, 11.819, 10.129], [6.926, 3.3, 3.55], [5.525, 3.539, 8.934], [7.402, 0.591, 1.647], [1.184, 8.989, 5.327], [3.158, 8.374, 6.561], [12.47, 6.981, 3.75], [4.668, 5.347, 5.64], [13.664, 9.211, 6.745], [13.32, 4.473, 8.326], [11.031, 4.886, 7.554], [10.297, 5.926, 11.867], [8.879, 4.115, 4.63], [13.118, 4.715, 3.782], [2.341, 8.738, 1.188]], "Si": [[12.081, 12.592, 1.644], [1.888, 1.143, 8.502], [13.023, 11.476, 9.159], [4.511, 9.934, 5.65], [7.827, 13.523, 8.031], [10.248, 1.523, 11.923], [7.971, 1.585, 9.52], [11.522, 4.039, 12.204], [3.412, 2.69, 13.743], [12.445, 6.687, 11.935], [4.07, 9.04, 11.929], [9.354, 12.34, 1.487], [6.621, 11.413, 6.755], [13.061, 9.249, 10.889], [2.436, 1.713, 11.288], [8.243, 9.136, 1.77], [0.491, 12.966, 3.359], [1.789, 0.438, 5.781]]}}, "structure_relaxed_by_dft": {"cubic_cell_side_angstrom": 14.25, "positions_angstrom": {"S": [[3.467, 0.684, 7.139], [11.046, 6.988, 6.987], [13.272, 11.445, 7.072], [0.254, 0.973, 7.156], [4.813, 9.682, 9.996], [7.66, 3.449, 8.548], [2.392, 1.829, 4.273], [11.601, 3.449, 2.678], [0.403, 5.759, 7.238], [13.242, 11.461, 3.037], [7.306, 8.838, 12.808], [12.725, 13.584, 9.471], [2.95, 5.255, 1.471], [2.738, 5.308, 4.647], [6.285, 0.277, 9.174], [8.137, 1.793, 11.661], [13.221, 13.848, 0.364], [4.245, 2.277, 1.454], [9.754, 6.186, 1.732], [8.041, 13.321, 0.122], [4.01, 10.49, 3.591], [7.24, 7.604, 3.165], [11.47, 10.342, 10.027], [9.464, 0.443, 8.538], [8.274, 5.235, 0.782], [6.579, 9.413, 5.896], [4.457, 11.703, 6.708], [7.649, 11.412, 8.587], [2.256, 7.83, 11.934], [10.52, 13.734, 2.534], [13.673, 0.551, 3.682], [4.398, 6.606, 9.417], [10.801, 2.658, 13.653], [9.905, 8.111, 0.956], [4.446, 1.961, 12.08], [12.608, 13.604, 11.533], [10.602, 13.683, 11.98], [5.198, 5.004, 10.443], [7.077, 9.968, 0.25], [13.215, 7.315, 10.027], [3.561, 4.878, 13.743], [13.447, 4.921, 12.643], [0.753, 1.901, 2.946], [10.468, 2.588, 4.155], [10.644, 7.142, 4.998], [3.582, 10.715, 13.171], [2.104, 3.017, 9.577], [10.849, 11.226, 0.451], [0.491, 12.544, 14.204], [1.726, 12.687, 5.052], [4.071, 8.845, 2.328]], "Se": [[5.52, 3.137, 5.267], [1.9, 14.035, 10.349], [1.417, 4.157, 5.934], [12.801, 8.636, 13.081], [4.844, 12.278, 12.182], [11.535, 2.632, 10.381], [6.427, 6.451, 1.499], [1.23, 6.591, 1.579], [0.576, 10.603, 10.354], [2.285, 6.785, 9.911], [4.993, 0.208, 1.656], [7.49, 13.258, 5.801], [1.977, 12.928, 1.598], [5.517, 7.55, 12.719], [8.392, 10.941, 3.126], [1.3, 2.034, 13.26], [4.114, 11.796, 10.031], [6.983, 3.416, 3.484], [5.458, 3.466, 8.901], [7.351, 0.615, 1.575], [1.175, 8.951, 5.276], [3.143, 8.306, 6.491], [12.458, 6.946, 3.745], [4.715, 5.33, 5.626], [13.642, 9.252, 6.697], [13.288, 4.466, 8.284], [11.071, 4.817, 7.362], [10.321, 5.934, 11.886], [8.939, 4.059, 4.682], [13.091, 4.665, 3.77], [2.216, 8.735, 1.15]], "Si": [[12.036, 12.559, 1.614], [1.897, 1.158, 8.523], [13.067, 11.491, 9.197], [4.495, 9.886, 5.605], [7.78, 13.482, 8.055], [10.241, 1.542, 11.906], [7.93, 1.576, 9.534], [11.547, 4.044, 12.2], [3.421, 2.732, 13.773], [12.471, 6.688, 11.931], [4.017, 9.042, 11.874], [9.305, 12.282, 1.513], [6.578, 11.374, 6.742], [13.091, 9.254, 10.901], [2.447, 1.758, 11.311], [8.166, 9.033, 1.844], [0.493, 12.941, 3.329], [1.821, 0.445, 5.801]]}}, "run_times": ["melt and quench on a learned NEP in LAMMPS, and an anneal on PET-MAD-S 1.6, 6 runs (100 atoms): 1,027 to 1,632 s each on 4 vCPUs (AMD EPYC).", "r²SCAN+rVV10 relaxation in VASP, 6 runs (100 atoms): 416 to 5,177 s each on 16 vCPUs (AMD EPYC).", "r²SCAN response to a field in VASP, 3 runs (100 atoms): 1,419 to 1,933 s each on 16 vCPUs (AMD EPYC).", "r²SCAN+rVV10 force constants in VASP, 3 runs (100 atoms): 726 to 886 s each on 16 vCPUs (AMD EPYC).", "r²SCAN+rVV10 elastic constants in VASP, 5 runs (100 atoms): 997 to 2,588 s each on 16 vCPUs (AMD EPYC).", "HSE06 levels in VASP, 3 runs (100 atoms): 143 to 538 s each on 16 vCPUs (AMD EPYC, Intel Xeon).", "r²SCAN optical spectrum in VASP, 3 runs (100 atoms): 448 to 1,352 s each on 16 vCPUs (AMD EPYC, Intel Xeon)."]}